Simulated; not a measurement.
{"formula": "CsCeFeS3", "space_group": "P2_1/m", "property": "effective masses", "method": {"name": "r²SCAN+rVV10 without spin–orbit coupling or phonons, as the bare bands' conductivity masses, averaged over each edge's carriers at 300 K", "program": "The DFT code and BoltzTraP2 26.3.1", "known_error": "Our tests don't cover masses that fail their checks, or that are from a gap under 0.1 eV."}, "notes": ["Carrier masses, by BoltzTraP2 on the DFT code's bands in r²SCAN+rVV10 without spin–orbit coupling, whose gap is 0.07 eV. They are averaged over the carriers in all of a band edge's valleys at 300 K, with one relaxation time, and over magnetic domains. The figures in these notes are only a guide, and aren't given as values.", "Values are capped at 50 mₑ. A heavier mass is only rough, and the interpolation's noise can make it far too light.", "The remaining notes are on the crystal's structure and ground state.", "r²SCAN leaves the 4f electron of trivalent Ce at the Fermi level, which can make an insulator a metal. A partly filled 4f shell has several states in r²SCAN, and a calculation can end in one that is up to 0.1 eV per atom above the lowest.", "r²SCAN's large moments can open a gap in a chalcogenide or pnictide of Fe, Co or Ni that is really a metal, as FeSe is, though a real gap may also be over twice as wide.", "r²SCAN+rVV10 can choose the wrong magnetic order, or give one to a crystal that really has none.", "r²SCAN puts the magnetic metals Cr, Fe and Co too low in energy beside many of their compounds, so this crystal's energy above the hull may be too high."], "caution": "Some of these results are doubtful; see the notes after them.", "structure": {"cell": {"a": 9.528, "b": 4.076, "c": 9.603, "beta": 108.84}, "sites": [["Cs", "2e", 0.2004, 0.25, 0.2327], ["Ce", "2e", 0.668, 0.25, 0.1529], ["Fe", "2e", 0.0744, 0.25, 0.591], ["S", "2e", 0.1257, 0.25, 0.8434], ["S", "2e", 0.5346, 0.25, 0.8453], ["S", "2e", 0.8257, 0.25, 0.4675]], "relaxed_in": "r²SCAN+rVV10", "starting_structure": "a calculated one from the Alexandria database"}, "values": {"electron_mass_mₑ": null, "hole_mass_mₑ": null}, "ground_state": {"method": "r²SCAN+rVV10", "program": "dft", "energy_above_hull_meV_per_atom": 54, "magnetic_order": "antiferromagnetic"}, "notes_on_the_results": {"notes": ["Electrons: 6.60 mₑ along b, 35.7 at 6° from [101] and 280 at 7° from [10−1], with a harmonic mean of 16.4. Their density-of-states mass, with all bands and valleys, is 9.13 mₑ. At the edge's own wavevector, the next band of its spin lies 0.49 eV higher. Among the states within 0.1 eV of the edge, that vertical distance falls to about 0.39 eV.", "Holes: 17.6 mₑ along [101], 260 along b and 950 along [10−1], with a harmonic mean of 48.7. Their density-of-states mass, with all bands and valleys, is 21.2 mₑ. At the edge's own wavevector, the next band of its spin lies 0.07 eV lower. Among the states within 0.1 eV of the edge, that vertical distance falls to zero.", "The magnetic cell is twice as large as the crystal's primitive cell. That folds the bands, so the next band can be the same one, brought from another wavevector.", "With a gap under 0.1 eV the masses are unsure, since a slight error in the levels could close it, or change a light mass greatly.", "The remaining notes are on the crystal's structure and ground state.", "In its magnetic order, a distortion shifts atoms by up to 0.07 Å, which is averaged out in the structure that is given."]}, "run_times": {"this_property": ["r²SCAN+rVV10 single point with band energies, 5 runs (24 atoms, 120 k-points, spin-polarised): from 1.9 min (bands at 1 k-point) to 6.4 min (bands at 320 k-points) on 16 vCPUs (Intel Xeon), summing to 21 min.", "BoltzTraP2, band interpolation and Boltzmann transport (24 atoms, 10 bands, 144 irreducible k-points): 2 s on 4 vCPUs (AMD EPYC).", "Together these used 5.5 vCPU-hours."]}}